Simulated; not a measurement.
{"property": "cleavage", "host": "MoSi2", "host_structure": "C11b", "plane": "(1 0 3)", "series": ["The cleavage of C11b MoSi2", "The cleavage of C11b crystals on (1 0 3)"], "definition": "The work of separation is the energy to part the crystal at a cut, per unit area, and so is the sum of the two new faces' energies. The rigid one moves the two sides apart with no atom relaxed, and the traction is its slope with the opening. The cut is the one with the lowest relaxed work that was found in the plane's own cell, and the lowest work also counts any wider cell that was searched. Griffith's toughness is the stress intensity at which a sharp mode-I crack on this plane releases the lowest work, by anisotropic elasticity in plane strain. It is given as a range over the directions of the crack's front. It leaves out lattice trapping and plastic flow, so a ductile metal's real toughness is far higher. The z axis is the plane's normal, so a slab's upper face is (1 0 3).", "method": "r²SCAN in VASP 6.6.1 (a patched build), on 24 atoms that are 16.2 Å thick, in a cell of 3.20 × 6.40 Å at 76°, with about 12.5 Å of vacuum once they're apart. The learned potential PET-MAD ranked 4 cuts of the plane's own cell, and searched the lowest for other forms, in 38 relaxations from shakes and bursts of heat. It searched 2 doubled cells likewise, for reconstructions and stepped cuts, in 214 more. r²SCAN then relaxed the starts that are listed, and every value and structure here is DFT's. No atom was added or removed, and a reconstruction of a longer period would be missed. Proposed forms in which a layer peels off were left out, since in a metastable crystal they begin another phase. So were clean faces on which the search's heat or hard shakes had put an atom on another element's site, or sunk one metal below another, which takes diffusion. The slab's middle, with 6 of its atoms, was held as in the crystal. The rest was relaxed on 45 k-points, and the energy is on 108 k-points, with Methfessel–Paxton smearing of 0.2 eV and, where its faces differ, a dipole correction. A relaxation had that only if the slab has a gap and its two vacuum levels differ by over 1 eV. The closed cell has the same points in the plane, and its cut was opened by lengthening its third vector, with fewer points along that as it opens, which can move the curve's tail by up to 3% of the work. All values are from plane waves to 600 eV and the PAW datasets Mo_sv_GW and Si. Stresses were corrected for the basis's Pulay stress. Moments, parallel on each face, were tried on any d elements among the atoms that lose bonds. A magnetic state is given if it's over 4 meV lower, so where moments are just setting in, a traction can be too high by a few per cent of the peak. PBEsol, RPBE and r²SCAN+rVV10 repeated the key energies, and the traction at r²SCAN's peak, as single points on its structures, strained to their own lattices, but for r²SCAN+rVV10, which is on r²SCAN's. The other functionals had the starting moments of r²SCAN's magnetic states, and tried no others. Bader's charges are from critic2. Neighbours are listed out to 3.14 Å, or to 1.22 times the nearest one's distance if that is more, and gaps are those on the k-mesh. There is no spin–orbit coupling, zero-point motion or temperature.", "known_errors": "The main method missed its check against published measurements, most of them taken from abstracts or at second hand: Griffith's toughness was off by 64% (1.3 MPa√m) at the median of 12 measured planes of metallic crystals, and too low in 9, as plastic flow adds to the real one, and the order was right in 60% of the pairs whose measurements differ by over 30%. The plane of lowest toughness was one that is seen to cleave most readily in 36 of 47 crystals. In a sample of planes, a finer k-mesh or a thicker slab moved the work by under 1%, but by 3% where a face reconstructs deeply. Single points in a second code, our DFT code, on the same structures gave most works within 2%, and all within about 4%. With dispersion a slab still attracts its images: twice the vacuum raised such functionals' works by up to 0.013 J/m², which is 3% of a layered crystal's. A harder search of the wider cells was then added wherever a wider form competes, except in metallic elements, but such a plane may have a still lower one. The traction is that of the cut of the lowest rigid work, and on the learned potential another cut's peak is over 10% lower in 4% of planes.", "doubts": ["Some of these results are doubtful; see the notes after them."], "rigid_work_of_separation_J_per_m2": {"r2SCAN": 5.08, "PBEsol": 5.33, "RPBE": 4.41, "r2SCAN+rVV10": 5.64}, "relaxed_work_of_separation_J_per_m2": {"r2SCAN": 4.84, "PBEsol": 5.11, "RPBE": 4.2, "r2SCAN+rVV10": 5.4}, "agreement_on_the_lowest_work": "The methods span 1.2 J/m², or 25% of their mean size.", "peak_traction_GPa": {"r2SCAN": 44.0, "PBEsol": 44.2, "RPBE": 39.3, "r2SCAN+rVV10": 45.1}, "agreement_on_the_traction": "The methods span 5.8 GPa, or 13% of their mean size.", "opening_at_the_peak_r2SCAN_ang": 0.53, "Griffith_toughness_r2SCAN_MPa_sqrt_m": [1.52, 1.53], "stiffness_along_the_normal_r2SCAN_GPa": 511, "cut": {"bonds_broken_in_the_cell": "1 Si–Si of 2.58 Å, 4 Mo–Si of 2.60 Å, 2 Mo–Si of 2.62 Å, 2 Si–Si of 2.63 Å", "outermost_atoms": "1 Mo + 2 Si on both faces", "gap_between_its_atomic_planes_ang": 2.0, "bonds_broken_per_nm2": 45.4, "rigid_work_per_broken_bond_r2SCAN_eV": 0.7}, "perfect_crystal_r2SCAN": {"space_group": "I4/mmm (139)", "conventional_cell_to_which_the_indices_refer": {"a_ang": 3.202, "c_ang": 7.817}, "atoms": [{"element": "Si", "neighbours_ang": "1 Si at 2.575, 4 Mo at 2.605, 1 Mo at 2.621, 4 Si at 2.628", "bader_charge_e": -0.05}, {"element": "Mo", "neighbours_ang": "8 Si at 2.605, 2 Si at 2.621", "bader_charge_e": 0.1}]}, "rigid_opening_r2SCAN": {"columns": ["opening_ang", "energy_J_per_m2", "traction_GPa", "largest_moment_muB"], "rows": ["0 | 0.0 | -0.01 | –", "0.15 | 0.193 | 23.8 | –", "0.3 | 0.663 | 37.4 | –", "0.45 | 1.275 | 43.3 | –", "0.53 | 1.625 | 44.0 | –", "0.6 | 1.932 | 43.5 | –", "0.8 | 2.754 | 37.9 | –", "1.05 | 3.577 | 27.4 | –", "1.4 | 4.271 | 13.4 | –", "1.9 | 4.697 | 5.26 | –", "2.6 | 4.925 | 1.93 | –", "3.6 | 5.036 | 0.56 | –", "apart | 5.076 | – | 0.26"]}, "starts_on_the_coarser_mesh_r2SCAN": [{"start": "the rigid cut", "work_J_per_m2": 4.84, "ended": "as the one given"}, {"start": "a shake of the best", "work_J_per_m2": 4.84}], "relaxed_slab_r2SCAN": {"work_function_eV": 4.6, "outermost_atoms_of_either_face": [{"element": "Si", "depth_ang": 0.0, "moved_outwards_ang": 0.03, "moved_sideways_ang": 0.02, "neighbours_ang": "1 Si at 2.571, 2 Mo at 2.596, 2 Mo at 2.623, 2 Si at 2.722", "bader_charge_e": -0.16}, {"element": "Si", "depth_ang": 0.09, "moved_outwards_ang": -0.08, "moved_sideways_ang": 0.09, "neighbours_ang": "2 Mo at 2.525, 2 Si at 2.549, 1 Mo at 2.587, 2 Si at 2.722, 1 Si at 3.065", "bader_charge_e": -0.06}, {"element": "Mo", "depth_ang": 0.1, "moved_outwards_ang": -0.09, "moved_sideways_ang": 0.01, "neighbours_ang": "5 Si at 2.525, 2 Si at 2.596", "bader_charge_e": 0.1}, {"element": "Si", "depth_ang": 2.01, "moved_outwards_ang": 0.02, "moved_sideways_ang": 0.0, "neighbours_ang": "2 Mo at 2.527, 1 Si at 2.571, 2 Si at 2.599, 3 Mo at 2.631, 2 Si at 2.638, 1 Si at 3.065", "bader_charge_e": -0.01}, {"element": "Mo", "depth_ang": 2.02, "moved_outwards_ang": 0.02, "moved_sideways_ang": 0.03, "neighbours_ang": "1 Si at 2.587, 4 Si at 2.610, 4 Si at 2.626, 1 Si at 2.635", "bader_charge_e": 0.14}], "structure": {"cell_ang": [[3.202, 0.0, 0.0], [1.601, 6.193, 0.0], [0.0, 0.0, 26.7]], "atoms_ang": ["Si 0.000 -5.670 6.335", "Mo 0.000 2.474 6.349", "Si 0.000 -1.678 6.246", "Si 0.000 -3.282 8.255", "Mo 0.000 4.995 8.267", "Si 0.000 0.864 8.289", "Si 0.000 -0.784 10.286", "Mo 0.000 7.463 10.318", "Si 0.000 3.329 10.309", "Si 0.000 1.687 12.313", "Mo 0.000 9.934 12.325", "Si 0.000 5.796 12.337", "Si 0.000 4.171 14.335", "Mo 0.000 12.418 14.346", "Si 0.000 8.280 14.358", "Si 0.000 6.638 16.362", "Mo 0.000 14.889 16.354", "Si 0.000 10.751 16.385", "Si 0.000 9.103 18.383", "Mo 0.000 17.357 18.404", "Si 0.000 13.249 18.417", "Si 0.000 11.645 20.426", "Mo 0.000 19.878 20.323", "Si 0.000 15.637 20.337"]}}, "notes_on_the_results": {"doubts": ["From either of two starts, a single point for PBEsol's value kept under half the moments of the state that it repeats, so it may be another magnetic state's.", "From either of two starts, a single point for RPBE's value kept under half the moments of the state that it repeats, so it may be another magnetic state's.", "r²SCAN gave the host's atoms at the faces moments of up to 0.26 μB, though the crystal isn't a magnet. It tends to overstate metals' magnetism."]}, "run_times": ["r²SCAN relaxation of the crystal, in VASP (3 atoms): 440 s on 16 vCPUs (AMD EPYC).", "a search of cuts and their faces on the learned potential PET-MAD (24 atoms): 80 s on 16 vCPUs (Intel Xeon).", "r²SCAN relaxation of a slab, in VASP (24 atoms): 760 s on 32 vCPUs (AMD EPYC).", "r²SCAN trial of moments, in VASP (24 atoms): 627 s on 32 vCPUs (AMD EPYC).", "r²SCAN relaxation of a slab, from a shake, in VASP (24 atoms): 873 s on 32 vCPUs (Intel Xeon).", "r²SCAN single point of the closed cell, in VASP (24 atoms): 627 s on 32 vCPUs (AMD EPYC).", "r²SCAN single point of a slab, in VASP, 2 runs (24 atoms): 477 to 950 s each on 32 vCPUs (AMD EPYC, Intel Xeon).", "r²SCAN single point of a partly opened cut, in VASP, 11 runs (24 atoms): 446 to 2,426 s each on 32 vCPUs (AMD EPYC, Intel Xeon).", "PBEsol relaxation of the crystal, in VASP (3 atoms): 74 s on 16 vCPUs (AMD EPYC).", "PBEsol single point of the closed cell, in VASP (24 atoms): 519 s on 32 vCPUs (AMD EPYC).", "PBEsol single point of a slab, in VASP, 3 runs (24 atoms): 287 to 1,006 s each on 32 vCPUs (AMD EPYC).", "PBEsol single point of a partly opened cut, in VASP (24 atoms): 305 s on 32 vCPUs (AMD EPYC).", "RPBE relaxation of the crystal, in VASP (3 atoms): 117 s on 16 vCPUs (AMD EPYC).", "RPBE single point of the closed cell, in VASP (24 atoms): 246 s on 32 vCPUs (AMD EPYC).", "RPBE single point of a slab, in VASP, 3 runs (24 atoms): 369 to 863 s each on 32 vCPUs (AMD EPYC).", "RPBE single point of a partly opened cut, in VASP (24 atoms): 444 s on 32 vCPUs (AMD EPYC).", "r²SCAN+rVV10 single point of the closed cell, in VASP (24 atoms): 518 s on 32 vCPUs (AMD EPYC).", "r²SCAN+rVV10 single point of a slab, in VASP, 2 runs (24 atoms): 575 to 1,467 s each on 32 vCPUs (AMD EPYC, Intel Xeon).", "r²SCAN+rVV10 single point of a partly opened cut, in VASP (24 atoms): 670 s on 32 vCPUs (AMD EPYC).", "a search of faces in a wider cell on the learned potential PET-MAD, 2 runs (48 atoms): 426 to 597 s each on 16 vCPUs (AMD EPYC).", "r²SCAN phonons and stiffness of the unstrained crystal, in VASP (24 atoms): 1,636 s on 32 vCPUs (AMD EPYC)."]}